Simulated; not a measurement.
{"material": "amorphous SiO₂/largely crystalline HfO₂ with an oxide layer of 50% Gd and 50% Sc, at 3.6×10¹⁴ cations/cm²", "family": "thinner and thicker dipole layers between amorphous silica and largely crystalline hafnia", "design": {"dopant": "Gd", "codopant": "Sc", "share": 50, "cations": 4}, "added_cations_1e14_per_cm2": {"Gd": 1.81, "Sc": 1.81}, "method": "Learned potentials made this structure. NEP89 quenched the two films, and PET-MAD relaxed them, and then, with every mass set to 25 u, melted the middle of the stack at 5000 K, held it at 3200 K for 4.5 ps, cooled it to 1400 K in 9 ps and then to 100 K, and relaxed it. r²SCAN in VASP at 420 eV (PAW, Γ point, dipole correction) then relaxed it for up to 12 steps, towards 0.12 eV/Å. Atoms tagged 0 stayed where the potentials put them, and those tagged 2 moved as one body. A threshold shift is the vacuum step of a blank, which is the same stack with a layer of HfO₂, less this stack's. The learned potential is poor for open 4f shells, so it melted Y in place of Gd, and only the DFT relaxation tells the two apart. There Gd is trivalent, with its 4f electrons held in the core, so their levels are left out of the gap. Our DFT code has no PAW file of Eu, Gd or Yb with 4f in the core, so VASP calculated these cells. The undoped ones are our DFT code's. The blank's layer has as many cations as this one. What HSE06 adds to the blank is taken from a blank with eight. No cell was tested for whether bonds still join the silica to the hafnia.", "check_against_measurements": "At this dose the method failed its check. With La, Al and Y, mean shifts from the blank were 0.165 V off, where predicting no shift gives 0.166, though the three came out in the measured order. From the stack with no layer, which wasn't the check's zero, they were 0.05 V off. The measured values were interpolated or scaled from other doses, and the other elements and quantities are unchecked at this one. Measured with Gd alone, in other stacks: about −0.35 V from a cap of unknown dose, though +0.11 V without the gate's silicon overlayer (Caraveo-Frescas et al., Applied Physics Letters, 2012). Measured with Sc alone, in other stacks: −0.05 V for a whole film of its oxide, with fixed charge taken out (Adachi et al., ECS Transactions 11(4), 157, 2007).", "limits": "There is no silicon channel, gate metal or fixed charge, and the layer was put at the interface by hand. The potentials have no explicit long-range electrostatics. PET-MAD's energies favour large dipoles more than r²SCAN's do, so it probably exaggerates differences between layers. The slab's free faces can set its gap. The melt's height is fixed by an assumed volume for each oxide, which the added thickness mostly repeats.", "note": "This is one small glass. Its step scatters from glass to glass by 0.6 to 1.2 V, depending on the layer, so only the mean of many is a prediction. A state's shares are of its weight inside VASP's PAW spheres, and another division would give other shares.", "zero_of_the_shifts": "The blank only adds HfO₂ to HfO₂, which should shift nothing, yet its vacuum step lies 0.21 ± 0.05 V from that of the stack with no layer, for an unknown cause. So the zero of these shifts is unsure by about that much, and those from the blank were mostly more negative than the measured ones. This layer's mean shift is negative from the blank and positive from the stack with no layer, so the calculation doesn't show which way it moves a threshold.", "threshold_shift_of_all_cells_V": {"mean": -0.132, "standard_error": 0.083, "cells": 128, "mean_from_the_stack_with_no_layer": 0.081}, "r2SCAN": {"vacuum_step_hafnia_less_silica_eV": -1.67, "slab_gap_eV": 4.133, "highest_filled_state_shares": {"O": 0.92, "Si": 0.01, "Hf": 0.01, "Gd": 0.0, "Sc": 0.06}, "lowest_empty_state_shares": {"O": 0.12, "Si": 0.0, "Hf": 0.6, "Gd": 0.01, "Sc": 0.27}, "threshold_shift_V": -0.195, "largest_force_left_eV_per_angstrom": 0.273, "dopants": {"Gd": {"effective_coordination_number": 4.23, "oxygen_bond_angstrom": 2.21, "share_of_its_oxygens_on_Si": 0.5, "share_of_its_oxygens_on_Hf": 0.6}, "Sc": {"effective_coordination_number": 4.45, "oxygen_bond_angstrom": 2.077, "share_of_its_oxygens_on_Si": 0.2, "share_of_its_oxygens_on_Hf": 0.8}}, "Si_O_Si_bridges": 45, "oxygens_on_one_Si": 6, "O_O_bonds": 0}, "structure_from_the_learned_potentials": {"cell_angstrom": [10.5, 10.5, 28.0], "elements": "O Si O O Si Si O O O O O Si O Si O Si O O Si O O O O Si Si O Si O Si O Si O O O Si Si O O Si O O O Si O Si O Si Si Si O O O Si Si O O O Si O O O O O O O Si O O O O O O O O O Hf Hf O O O O O O O O Hf O O O O O O O Hf O O O O O O Hf Hf O O O O Hf O Hf Hf O O O Hf Hf O O O O Hf O O O Hf O Hf O O O Hf Hf Hf O Hf O Hf O Hf Hf Hf Hf O O Hf Gd O O O O O Sc Sc O Gd", "tags": "1000001100100110001011011011110010101011100100010011000011100010000010102122111222221221122212122111122111111221111212211121222222222211112211111111111111", "positions_angstrom": [[8.485, 9.293, 9.705], [5.124, 1.172, 6.3], [5.323, 3.706, 8.638], [8.865, 1.651, 6.003], [7.66, 2.62, 6.522], [10.136, 1.412, 6.973], [7.862, 1.118, 12.355], [3.859, 0.42, 10.367], [8.237, 4.099, 6.27], [4.528, 6.225, 8.644], [1.239, 8.373, 12.573], [8.641, 9.618, 8.13], [7.549, 8.554, 5.278], [3.675, 1.02, 11.854], [3.27, 2.562, 11.717], [0.167, 6.698, 8.664], [8.772, 8.165, 7.428], [3.753, 8.69, 9.105], [2.88, 9.994, 9.475], [9.89, 0.076, 7.852], [9.288, 4.498, 10.235], [5.16, 0.924, 12.555], [0.75, 8.021, 7.868], [9.321, 5.962, 11.083], [1.265, 9.834, 11.976], [2.434, 0.303, 8.164], [7.419, 8.409, 10.576], [8.043, 7.033, 11.181], [2.399, 3.785, 11.134], [3.321, 4.526, 10.06], [5.025, 7.752, 8.689], [9.002, 6.321, 5.46], [6.291, 1.598, 10.294], [10.246, 2.674, 8.002], [9.421, 1.48, 12.008], [6.013, 2.256, 8.835], [10.351, 0.133, 12.313], [3.163, 4.462, 7.241], [10.109, 3.14, 9.668], [2.132, 4.69, 12.502], [6.688, 9.532, 11.507], [3.552, 1.296, 5.92], [1.809, 5.321, 6.939], [2.529, 0.182, 12.62], [9.44, 5.14, 6.488], [1.423, 5.681, 8.492], [2.34, 0.419, 6.554], [2.514, 4.17, 14.048], [8.935, 7.883, 5.82], [7.305, 10.165, 7.406], [1.547, 9.749, 10.364], [9.828, 2.67, 12.976], [4.047, 4.688, 8.633], [1.264, 8.144, 6.319], [5.156, 1.198, 7.938], [0.493, 4.634, 6.218], [6.233, 7.848, 9.682], [6.507, 0.657, 11.628], [9.473, 1.848, 10.416], [9.471, 5.82, 7.966], [0.996, 1.225, 6.148], [10.416, 8.448, 5.415], [9.762, 5.776, 12.606], [2.024, 6.709, 6.072], [6.22, 2.295, 5.81], [6.49, 9.203, 6.357], [7.465, 2.416, 8.126], [5.609, 8.139, 7.213], [10.356, 6.905, 10.209], [2.268, 9.375, 6.032], [1.099, 3.302, 10.313], [5.518, 10.246, 5.623], [4.402, 4.995, 22.672], [4.057, 4.292, 14.52], [6.886, 10.243, 20.904], [8.361, 3.244, 22.291], [9.341, 6.668, 18.639], [5.454, 8.537, 19.051], [2.682, 6.735, 16.918], [1.636, 3.24, 20.905], [4.404, 8.492, 22.668], [6.883, 3.245, 20.908], [9.608, 3.252, 20.704], [4.404, 1.494, 22.668], [5.505, 6.767, 17.157], [5.771, 4.995, 21.198], [4.361, 10.246, 20.711], [5.871, 10.258, 17.076], [0.154, 6.537, 17.092], [1.636, 6.74, 20.907], [1.962, 1.488, 22.718], [9.656, 1.496, 22.657], [8.093, 3.527, 16.859], [0.523, 4.991, 21.19], [0.241, 8.341, 18.986], [7.216, 8.495, 22.719], [1.961, 4.988, 22.72], [0.237, 1.56, 19.015], [3.009, 8.754, 18.318], [5.525, 1.563, 19.006], [1.528, 1.559, 17.272], [0.526, 8.49, 21.188], [4.358, 6.746, 20.713], [5.524, 3.104, 16.887], [8.187, 8.45, 19.039], [2.27, 2.599, 14.354], [6.981, 1.532, 17.004], [2.931, 1.535, 18.925], [6.846, 8.432, 17.549], [0.526, 1.49, 21.187], [7.217, 1.493, 22.718], [8.299, 1.42, 18.49], [8.121, 1.292, 15.399], [9.472, 10.149, 18.636], [4.155, 3.204, 18.624], [1.962, 8.492, 22.719], [3.314, 0.706, 16.609], [6.885, 6.743, 20.909], [1.639, 10.241, 20.902], [1.593, 5.01, 17.291], [7.948, 6.694, 17.083], [0.455, 8.51, 15.303], [9.655, 4.996, 22.664], [9.408, 3.268, 18.595], [9.656, 8.492, 22.659], [8.362, 6.742, 22.292], [4.356, 3.249, 20.713], [9.609, 6.745, 20.703], [7.214, 4.993, 22.722], [3.107, 3.24, 22.297], [8.362, 10.242, 22.289], [5.773, 1.493, 21.197], [9.612, 10.244, 20.703], [3.108, 10.24, 22.295], [0.27, 4.955, 19.042], [6.777, 5.028, 17.464], [5.538, 4.874, 19.022], [4.035, 6.892, 18.512], [3.108, 6.74, 22.297], [5.774, 8.494, 21.196], [4.206, 10.459, 18.425], [8.19, 4.954, 18.934], [2.815, 3.282, 16.977], [1.3, 8.238, 17.151], [0.67, 6.819, 13.783], [0.551, 10.177, 17.331], [0.256, 3.35, 17.057], [1.467, 5.054, 15.001], [0.361, 1.282, 15.529], [8.481, 9.629, 16.876], [3.93, 2.48, 15.402], [9.798, 10.2, 15.426], [3.031, 5.047, 18.759], [9.615, 2.924, 15.045]]}, "structure_after_r2SCAN": {"cell_angstrom": [10.5, 10.5, 28.0], "elements": "O Si O O Si Si O O O O O Si O Si O Si O O Si O O O O Si Si O Si O Si O Si O O O Si Si O O Si O O O Si O Si O Si Si Si O O O Si Si O O O Si O O O O O O O Si O O O O O O O O O Hf Hf O O O O O O O O Hf O O O O O O O Hf O O O O O O Hf Hf O O O O Hf O Hf Hf O O O Hf Hf O O O O Hf O O O Hf O Hf O O O Hf Hf Hf O Hf O Hf O Hf Hf Hf Hf O O Hf Gd O O O O O Sc Sc O Gd", "tags": "1000001100100110001011011011110010101011100100010011000011100010000010102122111222221221122212122111122111111221111212211121222222222211112211111111111111", "positions_angstrom": [[8.473, 9.286, 9.705], [5.124, 1.172, 6.3], [5.323, 3.706, 8.638], [8.865, 1.651, 6.003], [7.66, 2.62, 6.522], [10.136, 1.412, 6.973], [7.853, 1.195, 12.342], [3.884, 0.329, 10.396], [8.237, 4.099, 6.27], [4.528, 6.225, 8.644], [1.191, 8.275, 12.459], [8.641, 9.618, 8.13], [7.549, 8.554, 5.278], [3.642, 0.952, 11.863], [3.225, 2.471, 11.598], [0.167, 6.698, 8.664], [8.772, 8.165, 7.428], [3.753, 8.69, 9.105], [2.878, 9.979, 9.46], [9.89, 0.076, 7.852], [9.223, 4.467, 10.212], [5.137, 0.918, 12.581], [0.75, 8.021, 7.868], [9.291, 5.928, 11.065], [1.222, 9.752, 11.899], [2.434, 0.303, 8.164], [7.416, 8.411, 10.592], [8.034, 7.022, 11.185], [2.395, 3.737, 11.084], [3.319, 4.521, 10.053], [5.025, 7.752, 8.689], [9.002, 6.321, 5.46], [6.266, 1.598, 10.3], [10.246, 2.674, 8.002], [9.434, 1.413, 11.959], [6.013, 2.256, 8.835], [10.291, 0.012, 12.255], [3.163, 4.462, 7.241], [10.075, 3.125, 9.652], [2.234, 4.61, 12.501], [6.729, 9.548, 11.553], [3.552, 1.296, 5.92], [1.809, 5.321, 6.939], [2.482, 0.082, 12.576], [9.44, 5.14, 6.488], [1.423, 5.681, 8.492], [2.34, 0.419, 6.554], [2.716, 3.972, 13.991], [8.935, 7.883, 5.82], [7.305, 10.165, 7.406], [1.517, 9.729, 10.299], [10.02, 2.572, 12.868], [4.047, 4.688, 8.633], [1.264, 8.144, 6.319], [5.156, 1.198, 7.938], [0.493, 4.634, 6.218], [6.2, 7.878, 9.722], [6.5, 0.674, 11.639], [9.478, 1.795, 10.372], [9.471, 5.82, 7.966], [0.996, 1.225, 6.148], [10.416, 8.448, 5.415], [9.777, 5.703, 12.574], [2.024, 6.709, 6.072], [6.22, 2.295, 5.81], [6.49, 9.203, 6.357], [7.465, 2.416, 8.126], [5.609, 8.139, 7.213], [10.341, 6.868, 10.21], [2.268, 9.375, 6.032], [1.058, 3.343, 10.296], [5.518, 10.246, 5.623], [4.716, 4.726, 22.505], [4.252, 4.149, 14.442], [7.2, 9.975, 20.738], [8.675, 2.975, 22.125], [9.66, 6.415, 18.494], [5.78, 8.274, 18.892], [2.998, 6.466, 16.803], [1.95, 2.972, 20.739], [4.718, 8.224, 22.502], [7.197, 2.976, 20.742], [9.923, 2.984, 20.537], [4.718, 1.225, 22.502], [5.836, 6.495, 17.029], [6.085, 4.726, 21.032], [4.676, 9.977, 20.545], [6.228, 9.998, 16.938], [0.482, 6.285, 16.982], [1.95, 6.472, 20.741], [2.276, 1.22, 22.552], [9.97, 1.227, 22.491], [8.402, 3.25, 16.756], [0.837, 4.722, 21.024], [0.559, 8.087, 18.844], [7.53, 8.226, 22.553], [2.275, 4.72, 22.554], [0.554, 1.276, 18.882], [3.353, 8.51, 18.149], [5.857, 1.308, 18.84], [1.847, 1.288, 17.156], [0.84, 8.221, 21.022], [4.672, 6.477, 20.547], [5.834, 2.83, 16.703], [8.505, 8.188, 18.89], [2.554, 2.376, 14.191], [7.311, 1.27, 16.857], [3.272, 1.259, 18.77], [7.186, 8.169, 17.4], [0.84, 1.221, 21.021], [7.531, 1.224, 22.552], [8.636, 1.143, 18.325], [8.49, 1.025, 15.293], [9.799, 9.883, 18.478], [4.484, 2.941, 18.465], [2.276, 8.223, 22.553], [3.658, 0.468, 16.456], [7.199, 6.475, 20.743], [1.953, 9.972, 20.736], [1.904, 4.749, 17.202], [8.275, 6.428, 16.947], [0.817, 8.244, 15.196], [9.969, 4.727, 22.498], [9.715, 2.995, 18.472], [9.97, 8.223, 22.493], [8.676, 6.473, 22.126], [4.67, 2.98, 20.547], [9.923, 6.476, 20.537], [7.528, 4.725, 22.555], [3.421, 2.971, 22.131], [8.677, 9.973, 22.123], [6.088, 1.224, 21.031], [9.926, 9.976, 20.537], [3.423, 9.971, 22.128], [0.587, 4.697, 18.91], [7.114, 4.773, 17.337], [5.875, 4.581, 18.869], [4.365, 6.64, 18.353], [3.422, 6.471, 22.131], [6.088, 8.225, 21.03], [4.551, 10.2, 18.25], [8.519, 4.698, 18.788], [3.119, 3.019, 16.854], [1.631, 7.977, 17.027], [0.897, 6.575, 13.621], [0.89, 9.917, 17.195], [0.597, 3.062, 17.0], [1.624, 4.737, 14.982], [0.72, 1.046, 15.404], [8.832, 9.338, 16.731], [4.22, 2.25, 15.263], [10.152, 9.951, 15.274], [3.377, 4.783, 18.616], [9.962, 2.74, 14.972]]}, "run_times": ["melt and quench of 2 cells with the learned potential PET-MAD, 64 runs (154 atoms): 2,725 to 5,747 s each on 4 vCPUs (AMD EPYC, Intel Xeon).", "r²SCAN relaxation in VASP, 128 runs (154 atoms): 889 to 4,118 s each on 16 vCPUs (AMD EPYC, Intel Xeon).", "HSE06 single point in VASP, 4 runs (154 atoms): 1,072 to 1,148 s each on 16 vCPUs (AMD EPYC, Intel Xeon)."]}